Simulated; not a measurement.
{"formula": "Yb(CO3)(OH)", "space_group": "P2_12_12_1", "property": "refractive index and optical absorption", "method": {"name": "r²SCAN by independent particles, moved to HSE06's gap, without excitons, local fields, phonons or spin–orbit coupling", "program": "dft", "known_error": "We have no test on compounds of ytterbium, and in our tests on 54 other crystals with direct gaps over 1.2 eV, it missed the refractive index measured below the gap by 3% on average."}, "notes": ["Spin–orbit coupling, which is left out, splits a partly filled f shell, and may change the gap and this spectrum markedly.", "The onsets share the error of HSE06's gap. We have no test on such magnets, and in our tests on 44 magnetic insulators of 3d metals HSE06 missed the measured gap by 0.7 eV on average.", "Coordinates of k are in the reciprocal axes of the conventional cell.", "The remaining notes are on the crystal's structure and ground state.", "r²SCAN binds trivalent Yb too weakly, by about 0.6 eV for each Yb atom beyond its usual error, and divalent YbCl₂ by 0.4, in our tests against measurement. It also puts Yb's filled 4f levels too high, which narrows the gap of a compound of divalent Yb or closes it.", "Beside the open 4f shell of trivalent Ce, Eu or Yb, the gap in r²SCAN usually opens at the 4f levels, and was 4 to 8 times too narrow in our tests on five oxides.", "With spin–orbit coupling a gap in r²SCAN is usually too narrow, so it needn't be nearer the real one than the gap without.", "r²SCAN can choose the wrong magnetic order, or give one to a crystal that really has none."], "caution": "Some of these results are doubtful; see the notes after them.", "values": {"refractive_index_at_long_wavelengths": 1.71, "electronic_permittivity": 2.94, "refractive_index_at_589_nm": 1.73, "refractive_index_at_589_nm_by_polarisation": {"along a": 1.75, "along b": 1.71, "along c": 1.74}, "birefringence_at_long_wavelengths": 0.045, "birefringence_at_589_nm": 0.044, "abbe_number": 47, "onset_of_direct_absorption_at_1_per_μm_eV": 4.49, "onset_above_band_gap_eV": 0.01, "onset_of_direct_absorption_at_10_per_μm_eV": 4.57, "direct_absorption_at_589_nm_per_μm": 0, "efficiency_of_an_ideal_solar_cell_0.5_μm_thick_by_direct_absorption_percent": 0.0}, "structure": {"cell": {"a": 4.74, "b": 6.899, "c": 8.535}, "sites": [["Yb", "4a", 0.0298, 0.1209, 0.3347], ["H", "4a", 0.1234, 0.2582, 0.0381], ["C", "4a", 0.0074, 0.046, 0.6656], ["O", "4a", -0.0044, 0.3015, 0.1195], ["O", "4a", 0.0393, 0.4439, 0.7127], ["O", "4a", 0.1919, 0.6178, 0.9176], ["O", "4a", 0.2364, 0.9293, 0.1207]], "relaxed_in": "r²SCAN", "starting_structure": "a guess, made by putting other elements into another crystal's structure, and relaxing or resizing it with learned potentials"}, "ground_state": {"method": "r²SCAN", "program": "dft", "energy_above_hull_meV_per_atom": 0, "magnetic_order": "ferromagnetic", "kind_of_order_is_decided_in_this_method": false}, "notes_on_the_results": {"notes": ["The shift to HSE06's gap, of 3.58 eV, is probably set by d or f levels. It would then be false for the other transitions, and this spectrum far from the real one.", "Every transition is moved up by 3.58 eV, which makes the least direct gap 4.49 eV, as in HSE06. That is also its band gap, to within 0.02 eV.", "The transition across r²SCAN's least direct gap, at a point near k = (0, 0.25, 0), is forbidden or nearly so: its Kane energy 2|p|²/m is under 0.01 eV. No transition at that point up to 3.0 eV higher has a mean Kane energy of 1 eV. But absorption is strong just above that gap, so the transition across the least direct gap doesn't describe the edge.", "The polarisations' onsets lie close together: their spread, from where one reaches 1 per μm to where all do, is 0.01 eV.", "Up to 11 eV, the mean ε₂, smoothed by 0.1 eV, has peaks of 1.7 at 4.7 eV and 1.1 at 5.2 eV.", "The shift exceeds the gap that it corrects, so the strength of the absorption near the edge is uncertain. Where that absorption is strong, the index is uncertain too, even at long wavelengths. In a magnet one shift for all transitions is crude, and those within an ion's own shell, which colour many such crystals, are missing. r²SCAN misplaces the f levels of Yb, so the transitions from or to them are unreliable.", "The remaining notes are on the crystal's structure and ground state.", "The magnetic order is undecided, since the lowest states are too close to rank with confidence.", "The gap depends on the order: in r²SCAN and on the same k-points, another state, with opposed spins and no net moment, has a gap that is 0.07 eV wider."]}, "run_times": {"this_property": ["HSE06 single point with band energies (28 atoms, 45 k-points, bands at 11 k-points, spin-polarised): 12 min on 16 vCPUs (AMD EPYC).", "r²SCAN single point with independent-particle optics, 2 runs (28 atoms, 144 k-points, spin-polarised): 3.8 min (1 k-point for the optics, 54 empty bands) and 23 min (88 empty bands, k·p interpolation between the k-points) on 16 vCPUs (Intel Xeon).", "Together these used 10 vCPU-hours."]}}